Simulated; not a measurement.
{"formula": "V4S9Br4", "space_group": "P4/nmm", "property": "magnetic ordering temperature, exchange couplings and magnons", "method": {"name": "r²SCAN linear response, with a classical Monte Carlo", "program": "The DFT code and UppASD 6.0.2"}, "notes": ["These values belong to the calculated collinear order, which may well not be the real one, and another order would have others.", "The spins are turned slightly, with all the electrons free to relax, and the energy is mapped on E = −Σ J e·e over pairs of unit vectors, so a positive J favours parallel spins.", "The model leaves out anisotropy, which can hold a collinear order against a small gain.", "The Curie–Weiss temperature is much rougher than an ordering temperature, and can have the wrong sign where couplings compete.", "A coupling's neighbours are the number of such pairs that an atom of its first site has, on average.", "With the same couplings, quantum spins S would have mean-field and Curie–Weiss temperatures (S + 1)/S times as large as these classical ones.", "The remaining notes are on the crystal's structure and ground state.", "Without a U, the gap in r²SCAN+rVV10 of a compound with moments on an open d shell can be several times too narrow.", "r²SCAN+rVV10 can choose the wrong magnetic order, or give one to a crystal that really has none."], "caution": "Some of these results are doubtful; see the notes after them.", "structure": {"origin_choice": 2, "cell": {"a": 10.92, "c": 7.021}, "sites": [["V", "8j", 0.1111, 0.1111, 0.1252], ["S", "2c", 0.25, 0.25, 0.9777], ["S", "8i", 0.25, 0.0354, 0.3588], ["S", "8i", 0.25, 0.5578, 0.1094], ["Br", "8j", 0.0519, 0.0519, 0.7768]], "relaxed_in": "r²SCAN+rVV10", "starting_structure": "a calculated one from the Materials Project"}, "values": {"neel_temperature_K": null, "mean_field_temperature_K": null, "curie_weiss_temperature_K": 142, "model_keeps_the_order": false, "magnon_bandwidth_meV": null, "mean_spins_with_what_they_induce_μB": {"V": 1.29}, "chief_couplings": [{"pair": "V–V", "distance_Å": 3.03, "neighbours": 1, "spins": "parallel", "J_meV": 45.1}, {"pair": "V–V", "distance_Å": 3.03, "neighbours": 1, "spins": "opposed", "J_meV": -0.4}, {"pair": "V–V", "distance_Å": 3.86, "neighbours": 1, "spins": "parallel", "J_meV": 4.5}, {"pair": "V–V", "distance_Å": 4.29, "neighbours": 1, "spins": "opposed", "J_meV": -14.0}, {"pair": "V–V", "distance_Å": 6.23, "neighbours": 2, "spins": "opposed", "J_meV": 0.49}, {"pair": "V–V", "distance_Å": 6.23, "neighbours": 2, "spins": "parallel", "J_meV": 0.08}, {"pair": "V–V", "distance_Å": 7.96, "neighbours": 2, "spins": "parallel", "J_meV": 0.08}, {"pair": "V–V", "distance_Å": 7.96, "neighbours": 2, "spins": "opposed", "J_meV": 0.04}]}, "ground_state": {"method": "r²SCAN+rVV10", "program": "dft", "energy_above_hull_meV_per_atom": 0, "magnetic_order": "antiferromagnetic"}, "notes_on_the_results": {"notes": ["With all its spins parallel, the crystal lies 44 meV per spin above this order in r²SCAN+rVV10, which is far more than in the model. So its spins don't follow the model, and none of these values can be relied on.", "In this calculation it is an insulator.", "All of one atom's couplings add up to: V +63.6 meV. In such a sum each counts as positive where it favours this order. The model fades them out between 7 and 14 Å, and each sum is of the faded ones, though the chief couplings are given whole. Pairs that the crystal's symmetry relates have different couplings in this order, which no Heisenberg model on a rigid lattice would give. One cause may be that the order strains the cell, so that the pairs' lengths differ from those listed by up to 0.04 Å. The couplings are therefore averaged for all but the magnons, and then add up to: V +19.0 meV. In the model, parallel spins lie 8.9 meV per spin below this order, with the structure held.", "Cooled in UppASD, the model ends in another collinear order, 8.9 meV per spin below this order. That gain is 48.5% of the cooled state's energy. In that state the V–V pairs at 3.03 Å that are opposed in this order have a mean cosine of +1.00, and the V–V pairs at 4.29 Å that are opposed in this order have a mean cosine of +1.00.", "In a classical Monte Carlo (UppASD) the cooled state orders at 37 K, against 142 K in mean field. Since that state isn't the collinear order that was calculated, neither of its temperatures is given as a value. Couplings from small turns may not hold so far from the calculated order, so they suggest only that turning some spins would lower it. In one direction its order has next to no stiffness, since its layers or chains are hardly coupled or since couplings cancel, and a lone layer or chain of such spins never quite orders. So the Monte Carlo's figure is only an estimate: the temperature at which the order spreads across the finite sample that was simulated, or across one of its layers. Whether and where the real crystal orders would depend on its anisotropy and on quantum fluctuations, which are left out.", "The response is on a k-mesh of 45 points, with a smearing of 0.05 eV.", "The remaining notes are on the crystal's structure and ground state.", "In its magnetic order, a distortion shifts atoms by up to 0.03 Å, which is averaged out in the structure that is given."]}, "run_times": {"this_property": ["r²SCAN single point (34 atoms, 24 k-points, spin-polarised, light settings): 14 s on 16 vCPUs (AMD EPYC).", "r²SCAN single point with exchange couplings (34 atoms, 45 k-points, spin-polarised): 16 min on 16 vCPUs (Intel Xeon).", "UppASD, classical Heisenberg Monte Carlo temperature scan with the model's ground state and spin waves (8 spins and 440 couplings per cell, supercells of some thousands of spins): 3.0 min on 2 vCPUs (AMD EPYC).", "Together these used 4.4 vCPU-hours."]}}